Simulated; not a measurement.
{"formula": "K2UAsS5", "space_group": "Cmc2_1", "property": "orbital make-up of the electronic states", "method": {"name": "r²SCAN+rVV10, with Löwdin's projections of the states", "program": "our DFT code", "known_error": "In our tests on 61 crystals, our DFT code and VASP agreed within 0.05 eV on a centre and 1 point on a share nine times in ten, but another choice of orbitals often changes a share by 10 to 60% of itself, and typically moves a centre by 0.1 eV, or by 0.3 for an early metal's d and 0.7 for a metal's p."}, "notes": ["Our DFT code projects the states on free atoms' orbitals, made orthogonal by Löwdin's method, and our own script averages over energy, so counts and shares are approximate.", "A shell's centre is the mean energy of the middle 80% of its filled states, over all its element's atoms, and its marks are the means around their 10% and 90% points. Its count includes its share of the bonds, so a formally empty shell has one too.", "Energies are from the valence-band top, and states are counted down to −12 eV, or −17 for K 3p, U 6d, As 4s, As 4p and S 3p. A shell may have gaps between its marks, so its centre is a mean and needn't be a level. Weight in a distant band can pull a mark far out, and the centre too.", "In reality the 5f states of U are much changed by spin–orbit coupling and by correlation, which are left out, so their figures are only a rough guide.", "The shares of the highest filled and the lowest empty state are means over any states that are degenerate with them. Those within 0.3 eV can differ, since a flatter band nearby can outweigh that state.", "The rest of the states lies in shells that aren't named, such as most elements' outer s, or in no orbital, as between the atoms. Most metals' empty p shells aren't projected on, so their neighbours' counts and shares take in part of that weight.", "The d shell of U is wide enough to take in part of the neighbours' states, so its weight in the filled states can be too high.", "The remaining notes are on the crystal's structure and ground state.", "A partly filled 5f shell has several states in r²SCAN, and a calculation can end in one that is up to 0.1 eV per atom above the lowest, with another gap and another ranking of the magnetic orders.", "The ground state's moments on uranium are the spins alone, without the orbital moments that spin–orbit coupling brings. The real moments on uranium, and their order, may be quite different, or they may vanish.", "r²SCAN puts the filled 5f levels of uranium too high and the empty ones too low, so the real gap may be much wider than r²SCAN's.", "With spin–orbit coupling a gap in r²SCAN+rVV10 is usually too narrow, so it needn't be nearer the real one than the gap without.", "r²SCAN+rVV10 can choose the wrong magnetic order, or give one to a crystal that really has none."], "caution": "The crystal's structure or ground state is in some doubt; see the notes after the results.", "structure": {"cell": {"a": 4.175, "b": 17.491, "c": 13.451}, "sites": [["K", "4a", 0, 0.1037, 0], ["K", "4a", 0, 0.1369, 0.3479], ["U", "4a", 0, 0.2062, 0.6305], ["As", "4a", 0, 0.4581, 0.2358], ["S", "4a", 0, 0.0612, 0.6117], ["S", "4a", 0, 0.2835, 0.008], ["S", "4a", 0, 0.3246, 0.2614], ["S", "4a", 0, 0.3438, 0.6702], ["S", "4a", 0, 0.5002, 0.386]], "relaxed_in": "r²SCAN+rVV10", "starting_structure": "a calculated one from the Alexandria database"}, "values": {"filled_shells": {"K 3p": {"electrons_per_atom": 6.0, "centre_eV": -13.19, "lower_mark_eV": -13.3, "upper_mark_eV": -12.9}, "U 6d": {"electrons_per_atom": 2.6, "centre_eV": null, "lower_mark_eV": null, "upper_mark_eV": -1.6}, "U 5f": {"electrons_per_atom": 2.8, "centre_eV": -1.08, "lower_mark_eV": -2.5, "upper_mark_eV": -0.3}, "As 4s": {"electrons_per_atom": 1.9, "centre_eV": -10.14, "lower_mark_eV": -14.5, "upper_mark_eV": -1.0}, "As 4p": {"electrons_per_atom": 2.6, "centre_eV": null, "lower_mark_eV": null, "upper_mark_eV": -2.2}, "S 3p": {"electrons_per_atom": 4.6, "centre_eV": -2.29, "lower_mark_eV": -4.3, "upper_mark_eV": -1.0}}, "shares_within_0.3_eV_of_the_valence_band_top_percent": {"S 3p": 60, "U 5f": 18, "As 4s": 13, "U 6d": 4, "As 4p": 3, "the rest": 2}, "shares_within_0.3_eV_of_the_conduction_band_bottom_percent": {"U 5f": 84, "S 3p": 11, "U 6d": 2, "the rest": 3}, "shares_of_the_highest_filled_state_percent": {"S 3p": 61, "U 5f": 16, "As 4s": 13, "U 6d": 4, "As 4p": 3, "the rest": 2}, "shares_of_the_lowest_empty_state_percent": {"U 5f": 83, "S 3p": 8, "U 6d": 6, "the rest": 3}}, "ground_state": {"method": "r²SCAN+rVV10", "program": "our DFT code", "energy_above_hull_meV_per_atom": 85, "magnetic_order": "antiferromagnetic"}, "notes_on_the_results": {"notes": ["Part of U 6d lies far down, among the s bands, which pull its lower mark down to −12.5 eV, and can pull its centre too, which comes out at −4.56 eV, so neither is given as a value.", "Part of As 4p lies far down, among the s bands, which pull its lower mark down to −12.1 eV, and can pull its centre too, which comes out at −4.79 eV, so neither is given as a value.", "The highest energy at which K 3p holds most of the states is −13.07 eV, and the next band begins 0.25 eV above that.", "The remaining notes are on the crystal's structure and ground state.", "The ground state's band edges weren't searched for again with spin–orbit coupling, so its gap with that may be too wide."]}, "run_times": {"this_property": ["Our DFT code, r²SCAN+rVV10 single point with density of states (36 atoms, 48 k-points, 245-point k-mesh for the density of states, spin-polarised): 13 min on 16 vCPUs (Intel Xeon)."]}}